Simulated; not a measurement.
{"formula": "CoAu2F8", "space_group": "P2_1/c", "property": "magnetic ground state among collinear orders", "method": {"name": "r²SCAN+U (U = 2.3 eV on Co)", "program": "dft", "known_error": "On oxides and halides with a U in our tests, it told rightly whether a magnet has a net moment or is an antiferromagnet in 158 of 184, missed measured ordered moments by 0.3 μB on average, and gave an order to 10 of 11 that really have none. Its competing phases and elements may have used any of our builds. Put on one zero, their energies agreed within 0.13 meV per atom in nine of ten, but about one magnetic run in fifty ended in another state."}, "notes": ["The moments are spins alone, and a site's is that within a sphere whose radius is about 0.4 of its atom's shortest bond.", "A label such as F2 counts that element's sites, in the structure's order.", "The values with spin–orbit coupling rest on a further run, with no atom moved and the spins started along c. All the others leave it out.", "In our tests on five chlorides and bromides, the gap in r²SCAN with a U was up to 1.5 eV too narrow. We have tested no fluoride, whose gap may be several eV too narrow."], "caution": "Some of these results are doubtful; see the notes after them.", "values": {"magnetic_order": "antiferromagnetic", "kind_of_order_is_decided_in_this_method": true, "net_moment_μB_per_formula_unit": 0.0, "site_moments_μB": {"Co": [2.63, -2.63], "F2": [0.03, -0.03]}, "with_spin_orbit": {"sizes_of_spin_moments_μB": {"Co": 2.63}}, "without_it_on_the_same_k_points": {"sizes_of_spin_moments_μB": {"Co": 2.63}}, "list_of_orders": [{"order": "the ground state's order (spins opposed in none of the Co–Co pairs at 5.49 Å, none at 5.55 Å and all at 6.05 Å)", "energy_meV_per_magnetic_atom": -2.1}, {"order": "spins opposed in none of the Co–Co pairs at 5.49 Å, all at 5.55 Å and none at 6.05 Å", "energy_meV_per_magnetic_atom": -1.9}, {"order": "spins opposed in all of the Co–Co pairs at 5.49 Å, none at 5.55 Å and half at 6.05 Å", "energy_meV_per_magnetic_atom": -1.1}, {"order": "spins opposed in none of the Co–Co pairs at 5.49 Å, none at 5.55 Å and half at 6.05 Å", "energy_meV_per_magnetic_atom": -1.0}, {"order": "parallel spins", "energy_meV_per_magnetic_atom": 0}]}, "structure": {"cell": {"a": 5.547, "b": 5.492, "c": 10.781, "beta": 110.3}, "sites": [["Co", "2a", 0, 0, 0], ["Au", "4e", 0.368, 0.2063, 0.3384], ["F", "4e", 0.0664, 0.1032, 0.1919], ["F", "4e", 0.1663, 0.2049, 0.4568], ["F", "4e", 0.3282, 0.692, 0.516], ["F", "4e", 0.4353, 0.701, 0.2757]], "relaxed_in": "r²SCAN+U (U = 2.3 eV on Co)", "starting_structure": "a guess, made by putting other elements into another crystal's structure, and relaxing or resizing it with learned potentials"}, "ground_state": {"method": "r²SCAN+U", "program": "dft", "energy_above_hull_meV_per_atom": 0}, "notes_on_the_results": {"notes": ["By their coarse meshes of k-points, the list's energies can be several meV off.", "Spins are parallel out to 5.55 Å, and opposed in all of the Co–Co pairs at 6.05 Å and in all at 6.83 Å. The spins form alternating (001) layers, 5.1 Å apart.", "This is the lowest state found from nine collinear starts. The list's distances and energies, per Co, are from rougher runs with fewer k-points, on the structure relaxed from parallel spins. With the full k-points, and relaxed only where that promised a gain, this state lies 2.1 meV per Co below parallel spins. Relaxing this order promised next to no gain, so its structure is the one to which the parallel start relaxed. The list leaves out further states, from −0.8 up.", "The electrons with a U may settle in several states, and this is the lowest that a search found in this cell."]}}